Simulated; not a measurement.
{"formula": "Nb4O5", "space_group": "P4_2/nmc", "property": "electric field gradients and quadrupole couplings", "method": {"name": "r²SCAN", "program": "dft", "known_error": "In our tests on 74 crystals, none a known magnet or with a U, 83 quadrupole couplings lay typically 10% from the measured ones, but small ones can be far off, and in four salts with nearly degenerate d orbitals Fe's Mössbauer splittings were mostly 1.6 to 3 times too large."}, "notes": ["The gradients are for atoms at rest. Vzz is the tensor's principal value of largest size. A coupling is the size of eQVzz/h, for the isotope's tabulated quadrupole moment Q (Stone, IAEA, INDC(NDS)-0833, 2021). A site's number counts its element's sites in the structure's order.", "The gradients are those of the magnetic state, whose order, uneven filling of the orbitals or slight distortion can give a site a gradient or an asymmetry that the structure's symmetry forbids. Where it makes a site's atoms differ, the largest is given. An NQR line leaves out the hyperfine field of that order, which would split it.", "The remaining notes are on the crystal's structure and ground state.", "r²SCAN can choose the wrong magnetic order, or give one to a crystal that really has none."], "caution": "The crystal's structure or ground state is in some doubt; see the notes after the results.", "structure": {"origin_choice": 2, "cell": {"a": 6.657, "c": 4.818}, "sites": [["Nb", "8g", 0.25, 0.046, 0.0456], ["O", "2a", 0.75, 0.25, 0.75], ["O", "8f", 0.5365, 0.4635, 0.25]], "relaxed_in": "r²SCAN", "starting_structure": "a measured one from the Crystallography Open Database"}, "values": {"sites": {"Nb": {"Vzz_1e21_V_per_m2": 4.35, "asymmetry": 0.05, "Vzz_axis": "at 49° to its shortest bond (to O)", "isotope": "93Nb", "quadrupole_coupling_size_MHz": 33.7, "highest_NQR_line_MHz": 5.61}, "O1": {"Vzz_1e21_V_per_m2": -0.177, "asymmetry": 0.17, "isotope": "17O", "quadrupole_coupling_size_MHz": 0.11, "highest_NQR_line_MHz": 0.033}, "O2": {"Vzz_1e21_V_per_m2": 1.96, "asymmetry": 0.47, "isotope": "17O", "quadrupole_coupling_size_MHz": 1.21, "highest_NQR_line_MHz": 0.349}}}, "ground_state": {"method": "r²SCAN", "program": "dft", "energy_above_hull_meV_per_atom": 14, "magnetic_order": "antiferromagnetic"}, "notes_on_the_results": {"notes": ["By Löwdin's projections, Nb's d orbitals hold 3.64 electrons, and dxy + dx²−y² − (dxz + dyz)/2 − dz² is +0.16, with z along the axis of Vzz. These counts move charge from anions to cations, so they compare only between sites with like neighbours, and to about 0.03 electron. A positive imbalance makes Vzz more positive, but uneven p orbitals, which aren't counted, often outweigh it.", "The remaining notes are on the crystal's structure and ground state.", "In r²SCAN, a gap as narrow as this crystal's is often half the real one, or less."]}, "run_times": {"this_property": ["r²SCAN single point with electric field gradients (36 atoms, 216 k-points, spin-polarised): 45 s on 16 vCPUs (AMD EPYC).", "r²SCAN single point (36 atoms, 216 k-points, spin-polarised): 92 s on 16 vCPUs (Intel Xeon).", "Together these used 37 vCPU-minutes."]}}